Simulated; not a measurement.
{"formula": "MgZrRhPt", "space_group": "F-43m", "property": "Bader charges", "method": {"name": "r²SCAN, with Bader's analysis of the density", "program": "our DFT code", "known_error": "In our tests on over 100 crystals, our DFT code's and VASP's mean charges of an element differed by 0.01 e in the median, and by about 0.3 e at most, in perchlorates, where our DFT code's match a calculation with all the electrons."}, "notes": ["A Bader charge is not an oxidation state: in a salt it's usually smaller, and in an alloy it also counts how the atoms share the space.", "Our own script averages the atoms' charges, and gives any maximum of the density on a bond between two like atoms of a non-metal or metalloid to those atoms.", "Electrons between the atoms, as in an electride, count as an atom's unless the density has a maximum there.", "The values leave out spin–orbit coupling."], "structure": {"cell": {"a": 6.443}, "sites": [["Mg", "4a", 0, 0, 0], ["Zr", "4b", 0.5, 0.5, 0.5], ["Rh", "4c", 0.25, 0.25, 0.25], ["Pt", "4d", 0.75, 0.75, 0.75]], "relaxed_in": "r²SCAN", "starting_structure": "a calculated one from the Alexandria database"}, "values": {"mean_charges_e": {"Mg": 1.6, "Zr": 1.77, "Rh": -1.37, "Pt": -1.99}, "mean_basin_volumes_Å3": {"Mg": 5.3, "Zr": 12.7, "Rh": 22.6, "Pt": 26.3}}, "ground_state": {"method": "r²SCAN", "program": "our DFT code", "energy_above_hull_meV_per_atom": 37, "magnetic_order": "none"}, "run_times": {"this_property": ["Our DFT code, r²SCAN single point with Bader charges (4 atoms, 15×15×15 k-mesh): 14 s on 4 vCPUs (AMD EPYC)."]}}